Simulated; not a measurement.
{"formula": "GdHTe", "space_group": "P-6m2", "property": "Bader charges", "method": {"name": "r²SCAN, with Bader's analysis of the density", "program": "our DFT code", "known_error": "In our tests on over 100 crystals, our DFT code's and VASP's mean charges of an element differed by 0.01 e in the median, and by about 0.3 e at most, in perchlorates, where our DFT code's match a calculation with all the electrons."}, "notes": ["A Bader charge is not an oxidation state: in a salt it's usually smaller, and in an alloy it also counts how the atoms share the space.", "Our own script averages the atoms' charges, and gives any maximum of the density on a bond between two like atoms of a non-metal or metalloid to those atoms.", "The values leave out spin–orbit coupling.", "The remaining notes are on the crystal's structure and ground state.", "The gap in r²SCAN is typically 20 to 30% too narrow, by our tests.", "With spin–orbit coupling a gap in r²SCAN is usually too narrow, so it needn't be nearer the real one than the gap without.", "r²SCAN can choose the wrong magnetic order, or give one to a crystal that really has none."], "structure": {"cell": {"a": 4.044, "c": 4.265}, "sites": [["Gd", "1a", 0, 0, 0], ["H", "1c", "1/3", "2/3", 0], ["Te", "1f", "2/3", "1/3", 0.5]], "relaxed_in": "r²SCAN", "starting_structure": "a calculated one, made by putting other elements into a structure from the Materials Project or the Crystallography Open Database and relaxing it with the learned potential PET-OMat"}, "values": {"mean_charges_e": {"Gd": 1.74, "H": -0.62, "Te": -1.12}, "mean_basin_volumes_Å3": {"Gd": 17.1, "H": 8.5, "Te": 34.9}}, "ground_state": {"method": "r²SCAN", "program": "our DFT code", "energy_above_hull_meV_per_atom": 0, "magnetic_order": "antiferromagnetic"}, "run_times": {"this_property": ["Our DFT code, r²SCAN single point with Bader charges (6 atoms, 405 k-points, spin-polarised): 12 s on 4 vCPUs (AMD EPYC)."]}}